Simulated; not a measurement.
{"formula": "Cs2LiNd(BO3)2", "space_group": "Pbcm", "property": "electric field gradients and quadrupole couplings", "method": {"name": "r²SCAN", "program": "our DFT code", "known_error": "In our tests on 74 crystals, 83 quadrupole couplings of various elements lay typically 10% from the measured ones, and within 25% four times in five, though small ones can be far off."}, "notes": ["The gradients are for atoms at rest. Vzz is the tensor's principal value of largest size. A coupling is the size of eQVzz/h, for the isotope's tabulated quadrupole moment Q (Stone, IAEA, INDC(NDS)-0833, 2021). A site's number counts its element's sites in the structure's order.", "Any hyperfine field from the 4f moments of Nd is left out.", "The remaining notes are on the crystal's structure and ground state.", "Nd is calculated as trivalent, with its 4f electrons held in the core, so their moment and levels are left out. Its PAW file is pslibrary's, regenerated with an added f projector that was set by agreement with VASP.", "The gap in r²SCAN is usually too narrow, but the 4f levels that are left out, above all Pr's and Tb's, can really lie inside a wide gap, and make the real one narrower still."], "caution": "Some of these results are doubtful; see the notes after them.", "structure": {"cell": {"a": 7.223, "b": 9.976, "c": 10.338}, "sites": [["Cs", "8e", 0.2243, 0.0771, 0.0531], ["Li", "4d", 0.0519, 0.3381, 0.25], ["Nd", "4d", 0.3585, 0.7254, 0.25], ["B", "4c", 0.8084, 0.25, 0], ["B", "4d", 0.343, 0.4316, 0.25], ["O", "4c", 0.6158, 0.25, 0], ["O", "4d", 0.1892, 0.5134, 0.25], ["O", "4d", 0.3201, 0.294, 0.25], ["O", "4d", 0.4834, 0.9883, 0.25], ["O", "8e", 0.1018, 0.7118, 0.6112]], "relaxed_in": "r²SCAN", "starting_structure": "a measured one from the Crystallography Open Database"}, "values": {"sites": {"Cs": {"Vzz_1e21_V_per_m2": 7.72, "asymmetry": 0.78, "isotope": "133Cs", "quadrupole_coupling_size_MHz": 0.64, "highest_NQR_line_MHz": 0.128}, "Li": {"Vzz_1e21_V_per_m2": 0.116, "asymmetry": 0.55, "isotope": "7Li", "quadrupole_coupling_size_MHz": 0.112, "highest_NQR_line_MHz": 0.059}, "Nd": {"Vzz_1e21_V_per_m2": null}, "B1": {"Vzz_1e21_V_per_m2": 2.57, "asymmetry": 0.04, "Vzz_axis": "at 89° to its shortest bond (to O)", "isotope": "11B", "quadrupole_coupling_size_MHz": 2.52, "highest_NQR_line_MHz": 1.26}, "B2": {"Vzz_1e21_V_per_m2": 2.6, "asymmetry": 0.05, "Vzz_axis": "along c", "isotope": "11B", "quadrupole_coupling_size_MHz": 2.55, "highest_NQR_line_MHz": 1.28}, "O1": {"Vzz_1e21_V_per_m2": -5.15, "asymmetry": 0.29, "isotope": "17O", "quadrupole_coupling_size_MHz": 3.19, "highest_NQR_line_MHz": 0.941}, "O2": {"Vzz_1e21_V_per_m2": -4.35, "asymmetry": 0.64, "isotope": "17O", "quadrupole_coupling_size_MHz": 2.69, "highest_NQR_line_MHz": 0.756}, "O3": {"Vzz_1e21_V_per_m2": -4.57, "asymmetry": 0.81, "isotope": "17O", "quadrupole_coupling_size_MHz": 2.83, "highest_NQR_line_MHz": 0.773}, "O4": {"Vzz_1e21_V_per_m2": 2.94, "asymmetry": 0.75, "isotope": "17O", "quadrupole_coupling_size_MHz": 1.82, "highest_NQR_line_MHz": 0.502}, "O5": {"Vzz_1e21_V_per_m2": -4.95, "asymmetry": 0.85, "isotope": "17O", "quadrupole_coupling_size_MHz": 3.06, "highest_NQR_line_MHz": 0.831}}}, "ground_state": {"method": "r²SCAN", "program": "our DFT code", "energy_above_hull_meV_per_atom": 0, "magnetic_order_without_4f_moments": "none"}, "notes_on_the_results": {"notes": ["In 10²¹ V/m², Vzz comes out as −19.7 (asymmetry 0.22) at Nd. That isn't given as a value, since the 4f electrons are frozen as a round shell, which leaves out their own gradient.", "By Löwdin's projections, B1's p orbital along the axis of Vzz holds 0.58 electrons, and the two across it 0.65 each on average; B2's p orbital along the axis of Vzz holds 0.59 electrons, and the two across it 0.66 each on average. These counts move charge from anions to cations, so they compare only between sites with like neighbours, and to about 0.03 electron. In our tests an imbalance of under 0.2 electron followed the gradient poorly.", "Where the asymmetry is near 1, Vzz's sign and axis say little."]}, "run_times": {"this_property": ["Our DFT code, r²SCAN single point with electric field gradients (48 atoms, 54 k-points): 19 s on 16 vCPUs (AMD EPYC).", "Our DFT code, r²SCAN single point (48 atoms, 54 k-points): 30 s on 16 vCPUs (AMD EPYC).", "Together these used 13 vCPU-minutes."]}}